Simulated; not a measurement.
{"formula": "Cs2RbSnSb2", "space_group": "Ibam", "property": "electric field gradients and quadrupole couplings", "method": {"name": "r²SCAN+rVV10", "program": "dft", "known_error": "In our tests on 74 crystals, 83 quadrupole couplings of various elements lay typically 10% from the measured ones, and within 25% four times in five, though small ones can be far off."}, "notes": ["The gradients are for atoms at rest. Vzz is the tensor's principal value of largest size. A coupling is the size of eQVzz/h, for the isotope's tabulated quadrupole moment Q (Stone, IAEA, INDC(NDS)-0833, 2021).", "Spin–orbit coupling is left out, which can move the gradients at and beside Sn and Sb. In our tests it moved some heavy elements' by next to nothing, and Bi's in Bi₂Se₃ by over half."], "caution": "Some of these results are doubtful; see the notes after them.", "structure": {"cell": {"a": 8.336, "b": 16.845, "c": 7.636}, "sites": [["Cs", "8j", 0.2412, 0.3272, 0], ["Rb", "4a", 0, 0, 0.25], ["Sn", "4b", 0.5, 0, 0.25], ["Sb", "8j", 0.1931, 0.5998, 0]], "relaxed_in": "r²SCAN+rVV10", "starting_structure": "a calculated one from the Alexandria database"}, "values": {"sites": {"Cs": {"Vzz_1e21_V_per_m2": 6.78, "asymmetry": 0.99, "isotope": "133Cs", "quadrupole_coupling_size_MHz": 0.562, "highest_NQR_line_MHz": 0.108}, "Rb": {"Vzz_1e21_V_per_m2": -5.75, "asymmetry": 0.3, "isotope": "87Rb", "quadrupole_coupling_size_MHz": 18.6, "highest_NQR_line_MHz": 9.42}, "Sn": {"Vzz_1e21_V_per_m2": -0.41, "asymmetry": 0.74}, "Sb": {"Vzz_1e21_V_per_m2": -29.5, "asymmetry": 0.59, "Vzz_axis": "at 89° to its shortest bond (to Sn)", "isotope": "121Sb", "quadrupole_coupling_size_MHz": 387, "highest_NQR_line_MHz": 110}}}, "ground_state": {"method": "r²SCAN+rVV10", "program": "dft", "energy_above_hull_meV_per_atom": 75, "magnetic_order": "none"}, "notes_on_the_results": {"notes": ["By Löwdin's projections, Sb's p orbital along the axis of Vzz holds 1.54 electrons, and the two across it 1.15 each on average. These counts move charge from anions to cations, so they compare only between sites with like neighbours, and to about 0.03 electron. In our tests such counts followed large changes of a gradient, but not always those of about 10%.", "At Cs, Rb and Sn, a coarser mesh of k-points may change the gradient by up to a quarter, or by 0.04 × 10²¹ V/m² where it is small.", "Where the asymmetry is near 1, Vzz's sign and axis say little."]}, "run_times": {"this_property": ["r²SCAN+rVV10 single point with electric field gradients, 2 runs (12 atoms): 21 s (360 k-points) and 23 s (200 k-points) on 16 vCPUs (Intel Xeon).", "r²SCAN+rVV10 single point (12 atoms, 200 k-points): 38 s on 16 vCPUs (Intel Xeon).", "Together these used 22 vCPU-minutes."]}}